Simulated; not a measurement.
{"material": "amorphous Al₀.₇Hf₀.₃O₁.₂N₀.₃ on monolayer MoS₂", "family": "amorphous insulators on monolayer channels", "design": {"channel": "MoS2", "host": "Al", "guest": "Hf", "share": 0.3, "nitrogen": 0.2}, "what": "one periodic stack of amorphous Al₀.₇Hf₀.₃O₁.₂N₀.₃ and monolayer MoS₂, with two interfaces", "formula": "Al37Hf16Mo12H8N17O66S24", "method": "A stack is periodic, with one perfect trigonal prismatic sheet of 12 formula units between the two faces of a film of the insulator. The film was melted and quenched alone by the learned potential PET-MAD, with every mass set to 25 u, and four hydrogens on each face, which extra anions balance (two H₂O in an oxide). Restraints kept it within 21 Å, the anions apart, and each hydrogen on an anion near its face. That potential, with D3's dispersion, laid the sheet on the film and set the stack's height. Then r²SCAN+rVV10 relaxed its atoms for up to about eight steps at Γ, and r²SCAN at one other k-point lined up the sheet and the film's middle by the potentials at their atoms. The insulator's edges are medians over 6 cells of the glass alone, which PET-MAD quenched and r²SCAN relaxed. They are from PBE0 with 1/ε∞ of exact exchange, in one snapshot of PET-MAD's zero-point and 300 K vibrations. The sheet is cut from the 2H crystal, as r²SCAN+rVV10 relaxes that. Its edges are the free sheet's in HSE06, each moved as spin–orbit coupling moves r²SCAN's. The code is our DFT code, but for the crystal, the spin–orbit shifts and the glass's ε∞, which are VASP's.", "check_against_measurements": {"summary": "This method failed its check, against 20 barriers for holes by photoemission on MoS₂ and WS₂ of one or more layers. A change of insulator was 1.31 eV off (root mean square), where 0.5 was allowed and predicting no change gives 1.28. The values were 1.0 eV off, and the worst, one each of TiO₂ and ZnO, 2.5 eV. Three changes of channel on silica were 0.95 eV off, against 0.57. Six conduction edges by internal photoemission were from 0.4 eV too low to 1.4 eV too high. These figures are from before hydrogen was tethered to the anions in the melt. The channel's gap, which the barrier for electrons subtracts, is unchecked, as are the density, the permittivity and the bonds.", "properties": {}}, "caveats": ["The barriers rest on the dipoles of the film's faces, which the potential and the assumed amount of hydrogen set, and the standard errors leave that out. The potential feels no long-range field, and nothing keeps a film unpolarised. So a stack's barriers are for the film's middle, between faces whose own can differ by 2 eV. An insulator that is grown on a sheet may meet it quite differently, and its screening of the sheet's gap isn't included.", "A stack has a gap if r²SCAN gives it over 0.3 eV at its one k-point. The others are averaged in, and the mean is unsound if they are the majority.", "By our own rule, a cell is partly crystallised if its cations' strongest Bragg peak is over half a perfect crystal's. Glassy ones have 0.15 to 0.4 of it, and some lie between.", "The hybrid's gaps of these glasses can miss those of real films by about 2 eV either way. Silica's is 9.9 eV against a measured 8.9 (Afanas'ev and Stesmans, 2000).", "The quick quench leaves defects in some films, such as molecules of water, or silicon with under four anions."], "against_photoemission": "This very pair wasn't compared. In the check's Al₀.₇₁Hf₀.₂₉O₁.₆₅ on multilayer MoS₂, the barrier for holes is 0.25 eV below one group's measured value. Nitrogen moves the valence edge, and this design may miss by another amount.", "this_stack": {"electron_barrier_ev": 1.384, "hole_barrier_ev": 1.88, "r2scan_gap_at_one_k_point_ev": 1.242}, "mean_of_all_stacks": {"electron_barrier_ev": 2.07, "hole_barrier_ev": 1.207, "percent_with_a_gap": 100.0}, "partly_crystallised": false, "strongest_bragg_peak_of_the_cations": 0.158, "closest_pair_across_without_hydrogen": {"atoms": "S–O", "angstrom": 3.04}, "hydrogens_on_no_anion": 0, "oxygens_with_two_or_more_hydrogens": 0, "quench_ps": 13.8, "structure_from_learned_potential": {"lattice_angstrom": [[11.0, 0.0, 0.0], [-5.5, 9.526, 0.0], [0.0, 0.0, 27.914]], "sites_fractional": [["Mo", 0.1942, 0.6957, 0.051], ["S", 0.8617, 0.3633, 0.9942], ["S", 0.8616, 0.3638, 0.1055], ["Mo", 0.3611, 0.0298, 0.0511], ["S", 0.0286, 0.697, 0.9948], ["S", 0.0265, 0.696, 0.1059], ["Mo", 0.1941, 0.1961, 0.0499], ["S", 0.8609, 0.863, 0.9944], ["S", 0.8606, 0.8632, 0.1059], ["Mo", 0.3608, 0.5296, 0.0505], ["S", 0.0276, 0.1962, 0.9942], ["S", 0.0278, 0.1966, 0.1056], ["Mo", 0.5287, 0.8625, 0.0516], ["S", 0.1951, 0.5305, 0.9947], ["S", 0.1936, 0.5286, 0.1062], ["Mo", 0.5274, 0.3636, 0.0494], ["S", 0.1944, 0.0284, 0.9949], ["S", 0.1932, 0.0299, 0.1061], ["Mo", 0.6942, 0.6966, 0.0501], ["S", 0.3601, 0.364, 0.9944], ["S", 0.361, 0.3625, 0.1057], ["Mo", 0.8611, 0.0295, 0.0501], ["S", 0.5271, 0.6969, 0.995], ["S", 0.5279, 0.6951, 0.1066], ["Mo", 0.695, 0.1963, 0.0499], ["S", 0.3641, 0.8641, 0.9974], ["S", 0.3608, 0.8628, 0.1071], ["Mo", 0.8613, 0.53, 0.0499], ["S", 0.5269, 0.195, 0.9943], ["S", 0.5299, 0.1994, 0.1052], ["Mo", 0.0271, 0.8625, 0.0504], ["S", 0.6948, 0.5308, 0.9941], ["S", 0.6943, 0.5297, 0.1053], ["Mo", 0.0283, 0.3631, 0.05], ["S", 0.6934, 0.0279, 0.9948], ["S", 0.6958, 0.0313, 0.1063], ["O", 0.4132, 0.5234, 0.6693], ["O", 0.7658, 0.4756, 0.5524], ["Al", 0.1467, 0.9372, 0.7695], ["Al", 0.4192, 0.3714, 0.8505], ["O", 0.2314, 0.4577, 0.7493], ["Al", 0.5795, 0.2053, 0.3755], ["O", 0.9593, 0.7706, 0.4795], ["Hf", 0.5527, 0.3185, 0.641], ["O", 0.44, 0.6537, 0.518], ["O", 0.7641, 0.9249, 0.6982], ["Hf", 0.4683, 0.5894, 0.443], ["Al", 0.9237, 0.9173, 0.6883], ["Al", 0.6356, 0.4478, 0.7646], ["O", 0.2649, 0.5615, 0.4467], ["Al", 0.377, 0.2857, 0.4154], ["Hf", 0.6245, 0.6953, 0.687], ["O", 0.992, 0.9241, 0.7453], ["O", 0.1282, 0.0289, 0.8179], ["O", 0.3218, 0.758, 0.7159], ["O", 0.0322, 0.5104, 0.7263], ["O", 0.0312, 0.3219, 0.3749], ["Hf", 0.5756, 0.8737, 0.3431], ["O", 0.1302, 0.636, 0.3706], ["N", 0.2405, 0.1943, 0.374], ["N", 0.7136, 0.248, 0.2487], ["Al", 0.1488, 0.2708, 0.3437], ["O", 0.5647, 0.3172, 0.7132], ["Al", 0.421, 0.8107, 0.524], ["O", 0.6215, 0.6016, 0.754], ["N", 0.6758, 0.7526, 0.3308], ["O", 0.9647, 0.4761, 0.3047], ["O", 0.9582, 0.328, 0.5982], ["Al", 0.2111, 0.6118, 0.7462], ["Al", 0.9168, 0.3373, 0.4798], ["Al", 0.8248, 0.3666, 0.5795], ["O", 0.9718, 0.3299, 0.812], ["N", 0.3045, 0.025, 0.7306], ["O", 0.9067, 0.8367, 0.5683], ["Al", 0.7709, 0.3694, 0.3013], ["O", 0.523, 0.948, 0.2885], ["O", 0.5946, 0.8081, 0.8113], ["O", 0.5716, 0.7524, 0.6279], ["O", 0.3494, 0.3629, 0.4765], ["Al", 0.4189, 0.0242, 0.4378], ["O", 0.7613, 0.2838, 0.3601], ["Hf", 0.8068, 0.6422, 0.6036], ["N", 0.0225, 0.0906, 0.3171], ["N", 0.0338, 0.8586, 0.3453], ["O", 0.3633, 0.1454, 0.6299], ["O", 0.7032, 0.9137, 0.5116], ["O", 0.8246, 0.7428, 0.6679], ["O", 0.7851, 0.2578, 0.5265], ["O", 0.2369, 0.3371, 0.8362], ["Hf", 0.5827, 0.1049, 0.5461], ["Al", 0.2684, 0.3921, 0.6983], ["O", 0.1064, 0.0778, 0.4716], ["Al", 0.1251, 0.9345, 0.486], ["O", 0.8275, 0.1848, 0.4435], ["Al", 0.1022, 0.4784, 0.3381], ["Al", 0.9174, 0.6609, 0.8138], ["O", 0.0841, 0.3528, 0.5008], ["O", 0.0099, 0.6488, 0.8642], ["Al", 0.1677, 0.044, 0.3318], ["Al", 0.1593, 0.1593, 0.8618], ["Hf", 0.8687, 0.8943, 0.3624], ["Al", 0.7537, 0.0545, 0.7329], ["O", 0.6297, 0.526, 0.645], ["O", 0.4716, 0.1963, 0.5345], ["Hf", 0.6454, 0.5591, 0.3424], ["O", 0.8748, 0.4889, 0.633], ["O", 0.8367, 0.7715, 0.8202], ["Al", 0.5624, 0.9449, 0.8147], ["O", 0.6907, 0.0925, 0.8446], ["Al", 0.4014, 0.2138, 0.7458], ["Al", 0.2334, 0.0811, 0.6759], ["O", 0.0972, 0.77, 0.7903], ["Hf", 0.9653, 0.6568, 0.3367], ["O", 0.4748, 0.9206, 0.5733], ["N", 0.7618, 0.0178, 0.3674], ["N", 0.277, 0.8065, 0.8967], ["Al", 0.0591, 0.9977, 0.584], ["O", 0.5065, 0.97, 0.4827], ["O", 0.5632, 0.2731, 0.3189], ["Hf", 0.9559, 0.3839, 0.6694], ["O", 0.8317, 0.2473, 0.72], ["O", 0.5138, 0.0145, 0.3865], ["Hf", 0.4666, 0.575, 0.5946], ["O", 0.2857, 0.2446, 0.7093], ["O", 0.1996, 0.5996, 0.8105], ["Hf", 0.5833, 0.4354, 0.52], ["O", 0.476, 0.4695, 0.3907], ["Hf", 0.1515, 0.6647, 0.4432], ["O", 0.5271, 0.7798, 0.415], ["Al", 0.8931, 0.394, 0.7693], ["O", 0.1217, 0.346, 0.6606], ["Al", 0.3946, 0.9192, 0.7433], ["O", 0.4737, 0.3195, 0.7954], ["O", 0.7731, 0.5362, 0.2952], ["Al", 0.2093, 0.7532, 0.8381], ["Al", 0.6421, 0.6837, 0.8145], ["N", 0.8115, 0.6119, 0.385], ["Al", 0.1625, 0.4238, 0.8095], ["N", 0.6515, 0.6255, 0.5583], ["Al", 0.9384, 0.9603, 0.8053], ["N", 0.9521, 0.5141, 0.4603], ["O", 0.2268, 0.4406, 0.317], ["N", 0.4925, 0.2158, 0.4304], ["O", 0.5544, 0.5409, 0.8515], ["Al", 0.2398, 0.5341, 0.5135], ["O", 0.6601, 0.236, 0.6093], ["N", 0.0673, 0.0075, 0.6485], ["O", 0.1918, 0.9858, 0.5479], ["O", 0.3777, 0.8902, 0.8075], ["O", 0.8147, 0.88, 0.4353], ["Al", 0.1616, 0.2374, 0.4984], ["O", 0.2383, 0.8942, 0.4497], ["Hf", 0.4765, 0.0951, 0.2707], ["Al", 0.8641, 0.1501, 0.8342], ["O", 0.2537, 0.4894, 0.575], ["Al", 0.8551, 0.2049, 0.38], ["O", 0.2353, 0.698, 0.5142], ["N", 0.1521, 0.1936, 0.5652], ["O", 0.5815, 0.0048, 0.7493], ["O", 0.2933, 0.0379, 0.2953], ["O", 0.436, 0.0917, 0.2023], ["O", 0.8607, 0.0579, 0.7805], ["Hf", 0.7813, 0.7848, 0.5064], ["N", 0.6627, 0.5875, 0.4685], ["Al", 0.1185, 0.323, 0.5952], ["N", 0.3257, 0.2259, 0.8921], ["Al", 0.8442, 0.603, 0.4483], ["O", 0.4463, 0.3686, 0.5818], ["N", 0.8064, 0.4897, 0.785], ["Hf", 0.6925, 0.9691, 0.444], ["Al", 0.3181, 0.1716, 0.568], ["O", 0.9723, 0.092, 0.861], ["H", 0.7177, 0.2947, 0.2168], ["H", 0.767, 0.1962, 0.2428], ["H", 0.3434, 0.0607, 0.19], ["H", 0.977, 0.08, 0.2845], ["H", 0.9799, 0.6156, 0.8962], ["H", 0.2193, 0.7717, 0.9267], ["H", 0.3621, 0.1691, 0.9088], ["H", 0.3741, 0.8848, 0.9048]]}, "structure_after_r2scan": {"lattice_angstrom": [[11.0, 0.0, 0.0], [-5.5, 9.526, 0.0], [0.0, 0.0, 27.914]], "sites_fractional": [["Mo", 0.2399, 0.7349, 0.053], ["S", 0.9062, 0.4018, 0.9966], ["S", 0.906, 0.4008, 0.1086], ["Mo", 0.4067, 0.0685, 0.0533], ["S", 0.0718, 0.7343, 0.9976], ["S", 0.0724, 0.7342, 0.1091], ["Mo", 0.2398, 0.2352, 0.0525], ["S", 0.9066, 0.9014, 0.9968], ["S", 0.9055, 0.9017, 0.1088], ["Mo", 0.4062, 0.5682, 0.0527], ["S", 0.0733, 0.235, 0.9964], ["S", 0.0732, 0.2352, 0.1084], ["Mo", 0.5734, 0.9016, 0.0531], ["S", 0.2399, 0.569, 0.9967], ["S", 0.2395, 0.5678, 0.1087], ["Mo", 0.5727, 0.4016, 0.0523], ["S", 0.2391, 0.0669, 0.9974], ["S", 0.2392, 0.0687, 0.1087], ["Mo", 0.7395, 0.7348, 0.0528], ["S", 0.4059, 0.4019, 0.9965], ["S", 0.4064, 0.4014, 0.1085], ["Mo", 0.9065, 0.0684, 0.0526], ["S", 0.573, 0.7352, 0.9968], ["S", 0.5728, 0.7344, 0.1088], ["Mo", 0.7395, 0.2349, 0.0524], ["S", 0.4077, 0.9024, 0.9978], ["S", 0.4066, 0.9016, 0.1092], ["Mo", 0.9055, 0.5675, 0.053], ["S", 0.5721, 0.2342, 0.9965], ["S", 0.5743, 0.2364, 0.1084], ["Mo", 0.0723, 0.9012, 0.0533], ["S", 0.7398, 0.5685, 0.9966], ["S", 0.7387, 0.5676, 0.1087], ["Mo", 0.0732, 0.4018, 0.0525], ["S", 0.7394, 0.0677, 0.9967], ["S", 0.7403, 0.0691, 0.1087], ["O", 0.4035, 0.5091, 0.6685], ["O", 0.7477, 0.4598, 0.5531], ["Al", 0.1371, 0.9263, 0.7685], ["Al", 0.4093, 0.3602, 0.8502], ["O", 0.2234, 0.4496, 0.7493], ["Al", 0.5706, 0.1956, 0.3754], ["O", 0.9473, 0.7593, 0.4783], ["Hf", 0.5426, 0.3097, 0.6398], ["O", 0.4277, 0.6445, 0.5174], ["O", 0.7541, 0.9127, 0.6975], ["Hf", 0.4549, 0.5784, 0.4417], ["Al", 0.9134, 0.9053, 0.6873], ["Al", 0.6241, 0.436, 0.7645], ["O", 0.2512, 0.5533, 0.446], ["Al", 0.3665, 0.2762, 0.4141], ["Hf", 0.615, 0.6816, 0.6862], ["O", 0.9821, 0.9126, 0.7444], ["O", 0.1196, 0.0193, 0.8167], ["O", 0.3093, 0.7465, 0.7149], ["O", 0.0222, 0.4994, 0.7262], ["O", 0.0199, 0.3126, 0.3753], ["Hf", 0.5634, 0.862, 0.3415], ["O", 0.1167, 0.6266, 0.3714], ["N", 0.2263, 0.1835, 0.3741], ["N", 0.705, 0.2391, 0.2486], ["Al", 0.1366, 0.2613, 0.3435], ["O", 0.5526, 0.3074, 0.7121], ["Al", 0.4056, 0.7997, 0.5237], ["O", 0.6109, 0.5903, 0.7537], ["N", 0.6625, 0.7404, 0.3304], ["O", 0.9552, 0.4665, 0.3045], ["O", 0.9447, 0.3149, 0.598], ["Al", 0.2005, 0.6026, 0.7466], ["Al", 0.9023, 0.3246, 0.4787], ["Al", 0.8116, 0.3536, 0.5791], ["O", 0.9626, 0.3191, 0.811], ["N", 0.2949, 0.0141, 0.7295], ["O", 0.8969, 0.8269, 0.567], ["Al", 0.7625, 0.3607, 0.301], ["O", 0.5092, 0.9409, 0.2886], ["O", 0.5855, 0.7977, 0.8107], ["O", 0.5606, 0.7414, 0.6282], ["O", 0.3367, 0.3531, 0.4763], ["Al", 0.4073, 0.0148, 0.4377], ["O", 0.7511, 0.272, 0.3589], ["Hf", 0.7968, 0.6319, 0.6021], ["N", 0.0108, 0.0823, 0.3165], ["N", 0.0226, 0.8493, 0.3438], ["O", 0.3527, 0.1377, 0.6294], ["O", 0.6902, 0.9046, 0.5109], ["O", 0.8147, 0.7318, 0.6665], ["O", 0.772, 0.2453, 0.5259], ["O", 0.2273, 0.3279, 0.8363], ["Hf", 0.5702, 0.0927, 0.5467], ["Al", 0.2574, 0.3818, 0.698], ["O", 0.0864, 0.0637, 0.4722], ["Al", 0.1118, 0.9239, 0.4853], ["O", 0.8126, 0.1726, 0.4422], ["Al", 0.0909, 0.4698, 0.3388], ["Al", 0.907, 0.6492, 0.8132], ["O", 0.0711, 0.3423, 0.4999], ["O", 0.0, 0.6372, 0.8636], ["Al", 0.1544, 0.035, 0.3307], ["Al", 0.1507, 0.1489, 0.861], ["Hf", 0.8551, 0.8812, 0.3623], ["Al", 0.7443, 0.0425, 0.7319], ["O", 0.6205, 0.516, 0.644], ["O", 0.4609, 0.1862, 0.5341], ["Hf", 0.6331, 0.5468, 0.3408], ["O", 0.865, 0.4794, 0.6319], ["O", 0.8277, 0.7611, 0.8198], ["Al", 0.5526, 0.934, 0.8134], ["O", 0.6813, 0.0828, 0.8426], ["Al", 0.3897, 0.203, 0.7451], ["Al", 0.2221, 0.0702, 0.6752], ["O", 0.0868, 0.7585, 0.7895], ["Hf", 0.9539, 0.6478, 0.3357], ["O", 0.4605, 0.9083, 0.5733], ["N", 0.7492, 0.0045, 0.3663], ["N", 0.2655, 0.8214, 0.8951], ["Al", 0.0486, 0.9883, 0.5828], ["O", 0.4913, 0.9578, 0.4828], ["O", 0.553, 0.2665, 0.3194], ["Hf", 0.9455, 0.3746, 0.6688], ["O", 0.8217, 0.2354, 0.7192], ["O", 0.5073, 0.0057, 0.3879], ["Hf", 0.455, 0.5669, 0.5936], ["O", 0.2711, 0.2319, 0.7096], ["O", 0.1911, 0.5906, 0.8111], ["Hf", 0.5695, 0.4244, 0.5194], ["O", 0.4652, 0.4594, 0.3898], ["Hf", 0.1354, 0.6542, 0.444], ["O", 0.513, 0.7679, 0.4137], ["Al", 0.8822, 0.382, 0.7686], ["O", 0.1114, 0.3376, 0.6601], ["Al", 0.385, 0.9084, 0.7419], ["O", 0.4623, 0.308, 0.7948], ["O", 0.7633, 0.527, 0.2942], ["Al", 0.1989, 0.7453, 0.8379], ["Al", 0.6332, 0.6735, 0.8142], ["N", 0.7994, 0.6042, 0.3837], ["Al", 0.1534, 0.4144, 0.8092], ["N", 0.6402, 0.6155, 0.5574], ["Al", 0.93, 0.95, 0.8046], ["N", 0.9361, 0.5019, 0.4602], ["O", 0.216, 0.4327, 0.3179], ["N", 0.4816, 0.2067, 0.4298], ["O", 0.546, 0.5299, 0.8508], ["Al", 0.227, 0.5226, 0.5128], ["O", 0.6485, 0.223, 0.6096], ["N", 0.0566, 0.9945, 0.6473], ["O", 0.1821, 0.9774, 0.5467], ["O", 0.3685, 0.8781, 0.806], ["O", 0.7993, 0.8679, 0.4346], ["Al", 0.1477, 0.2263, 0.4977], ["O", 0.2262, 0.8848, 0.4493], ["Hf", 0.4661, 0.0908, 0.2706], ["Al", 0.8553, 0.1393, 0.8334], ["O", 0.2409, 0.4787, 0.5743], ["Al", 0.8442, 0.1921, 0.3787], ["O", 0.2204, 0.6853, 0.5146], ["N", 0.1407, 0.1837, 0.5647], ["O", 0.5719, 0.9929, 0.748], ["O", 0.2831, 0.0331, 0.2947], ["O", 0.4299, 0.1, 0.2023], ["O", 0.8514, 0.0466, 0.7796], ["Hf", 0.769, 0.7768, 0.5057], ["N", 0.6487, 0.5777, 0.4676], ["Al", 0.1062, 0.3124, 0.5947], ["N", 0.3165, 0.214, 0.8913], ["Al", 0.8293, 0.5925, 0.4472], ["O", 0.4346, 0.3599, 0.5811], ["N", 0.7958, 0.478, 0.7842], ["Hf", 0.677, 0.9583, 0.4429], ["Al", 0.3072, 0.163, 0.5674], ["O", 0.963, 0.0808, 0.8602], ["H", 0.7083, 0.2849, 0.2166], ["H", 0.7566, 0.1853, 0.2429], ["H", 0.3375, 0.0725, 0.1905], ["H", 0.9629, 0.0715, 0.2843], ["H", 0.9701, 0.6027, 0.8954], ["H", 0.2093, 0.7972, 0.9256], ["H", 0.3522, 0.1547, 0.9065], ["H", 0.3626, 0.9027, 0.9012]]}, "definitions": "The barrier for holes is the channel's valence edge less the insulator's, and that for electrons is the insulator's conduction edge less the channel's. By our own rule, the glass's valence edge passes over one filled level for every 20 anions, which in oxides usually puts it 0.2 to 0.7 eV under the highest, and with nitrogen can put it further. Its conduction edge passes over up to as many empty levels that are spread over fewer than ten atoms.", "run_times": ["r²SCAN and HSE06 on the channel in our DFT code, 2 runs (3 to 12 atoms): 8 to 30 s each on 16 vCPUs (AMD EPYC, Intel Xeon).", "melt, quench and vibrations of the glass with PET-MAD, 6 runs (115 atoms): 2,195 to 2,621 s each on 4 vCPUs (AMD EPYC).", "r²SCAN relaxation of the glass in our DFT code, 6 runs (115 atoms): 187 to 512 s each on 16 vCPUs (AMD EPYC, Intel Xeon).", "levels of the glass in our DFT code, once with HSE06 and twice with dielectric-dependent PBE0, 6 runs (115 atoms): 289 to 539 s each on 16 vCPUs (AMD EPYC).", "melt and quench of the film with PET-MAD, 16 runs (144 atoms): 1,880 to 2,794 s each on 4 vCPUs (AMD EPYC).", "relaxation of the sheet on the film with PET-MAD and D3, 16 runs (180 atoms): 492 to 664 s each on 4 vCPUs (AMD EPYC).", "r²SCAN+rVV10 relaxation of the stack in our DFT code, 16 runs (180 atoms): 69 to 248 s each on 16 vCPUs (AMD EPYC, Intel Xeon)."]}